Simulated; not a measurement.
{"formula": "SrPtZn2Al", "space_group": "Imm2", "property": "relaxed structure and formation energy", "method": {"name": "r²SCAN", "program": "our DFT code", "known_error": "On alloys and other crystals with few anions or none in our tests, it missed measured formation enthalpies by 0.05 eV per atom and volumes by 1.5% on average. Its competing phases and elements may have used any of our builds. Put on one zero, their energies agreed within 0.13 meV per atom in nine of ten, but about one magnetic run in fifty ended in another state."}, "notes": ["A learned potential took the relaxation's first steps, and DFT finished it. No distortion of lower symmetry was looked for, except any that an order of spins or orbitals brings, so the crystal may be unstable against one.", "The values with spin–orbit coupling rest on a further run, with no atom moved. All the others leave it out. In our tests on six compounds, our DFT code and VASP differed by 0.01 eV per atom on average in the coupling's effect on the formation energy.", "The hull is built from a list of measured and predicted phases of these elements, in the same method. Most of those were relaxed by a learned potential and then loosely by DFT, which in a few left the potential's cell as it was.", "In our tests the cohesive energies of 22 transition metals missed by 0.4 eV per atom on average, and a compound carries its elements' errors in proportion.", "The states at the Fermi level are averaged over about 0.1 eV.", "A label such as Zn1 counts that element's sites, in the structure's order.", "The formation energy is relative to fcc Sr (ferromagnetic in r²SCAN, unlike the real metal; the moments lower that metal by about 8 meV per Sr atom), fcc Pt, hcp Zn and fcc Al.", "Our list of phases has no other structure of this formula, so none was compared."], "values": {"formation_energy_eV_per_atom": -0.596, "energy_above_hull_meV_per_atom": 71, "cohesive_energy_eV_per_atom": 3.4, "band_gap_eV": 0.0, "states_at_fermi_level_per_eV_per_atom": 0.45, "unenhanced_sommerfeld_coefficient_mJ_per_K2_per_mol_of_atoms": 1.06, "density_g_per_cm3": 7.27, "volume_Å3_per_atom": 20.12, "magnetic_order": "none", "formation_energy_with_spin_orbit_eV_per_atom": -0.583, "band_gap_with_spin_orbit_eV": 0.0, "states_at_fermi_level_with_spin_orbit_per_eV_per_atom": 0.45, "dimensions_of_bonding": 3, "is_polar": true, "nearest_neighbours_Å": {"Pt–Al": 2.49, "Pt–Zn": 2.57, "Sr–Zn": 3.28}, "neighbours": {"Sr": "8 Zn (4 at 3.28, 2 at 3.42 and 2 at 3.53 Å), 4 Pt at 3.31 Å and 4 Al (2 at 3.46 and 2 at 3.49 Å)", "Pt": "2 Al at 2.49 Å, 3 Zn (1 at 2.57 and 2 at 2.58 Å) and 4 Sr at 3.31 Å", "Zn1": "1 Pt at 2.57 Å, 2 Zn at 2.60 Å, 2 Al at 2.69 Å and 4 Sr at 3.28 Å", "Zn2": "2 Pt at 2.58 Å, 2 Zn at 2.60 Å, 4 Al at 3.03 Å and 4 Sr (2 at 3.42 and 2 at 3.53 Å) [distorted cuboctahedron]", "Al": "2 Pt at 2.49 Å, 6 Zn (2 at 2.69 and 4 at 3.03 Å) and 4 Sr (2 at 3.46 and 2 at 3.49 Å) [distorted cuboctahedron]"}, "lowest_mixture_of_other_formulas": [{"formula": "SrZn5", "space_group": "Pnma", "share_of_atoms": 0.48, "formation_energy_eV_per_atom": -0.26, "structure_is_from": "the Materials Project"}, {"formula": "SrPt2Al2", "space_group": "I4/mmm", "share_of_atoms": 0.4, "formation_energy_eV_per_atom": -1.071, "structure_is_from": "OQMD"}, {"formula": "SrPtAl", "space_group": "P4/nmm", "share_of_atoms": 0.12, "formation_energy_eV_per_atom": -0.947, "structure_is_from": "Alexandria"}], "energy_above_that_mixture_meV_per_atom": 71}, "structure": {"cell": {"a": 4.194, "b": 4.383, "c": 10.945}, "sites": [["Sr", "2a", 0, 0, 0], ["Pt", "2a", 0, 0, 0.3782], ["Zn", "2a", 0, 0, 0.6133], ["Zn", "2b", 0, 0.5, 0.2532], ["Al", "2b", 0, 0.5, 0.7554]], "relaxed_in": "r²SCAN", "before_relaxation": {"source": "a calculated one from the Alexandria database", "space_group": "Imm2", "cell": {"a": 4.186, "b": 4.427, "c": 11.143}, "sites": [["Sr", "2a", 0, 0, 0], ["Pt", "2a", 0, 0, 0.379], ["Zn", "2a", 0, 0, 0.6119], ["Zn", "2b", 0, 0.5, 0.2553], ["Al", "2b", 0, 0.5, 0.7544]]}}, "notes_on_the_results": {"notes": ["No lower state came from starting with parallel spins."]}, "run_times": {"relaxation_and_ground_state": ["The learned potential PET-MAD, first guess at the structure, which DFT may not use (5 atoms): 11 s on 4 vCPUs (AMD EPYC).", "Our DFT code, r²SCAN single point, 5 runs (5 atoms): from 7 s (320 k-points, light settings) to 21 s (864 k-points) on 4 vCPUs (AMD EPYC), summing to 64 s.", "Our DFT code, r²SCAN relaxation (5 atoms, 432 k-points, 5 steps): 21 s on 4 vCPUs (AMD EPYC).", "Our DFT code, r²SCAN single point with band energies (5 atoms, 480 k-points, bands at 331 k-points): 19 s on 4 vCPUs (AMD EPYC).", "Our DFT code, r²SCAN single point with density of states (5 atoms, 243 k-points, 1,944-point k-mesh for the density of states): 13 s on 4 vCPUs (AMD EPYC).", "Our DFT code, r²SCAN+SOC single point with density of states (5 atoms, 243 k-points, 1,944-point k-mesh for the density of states): 22 s on 16 vCPUs (AMD EPYC).", "Together these used 14 vCPU-minutes."]}}